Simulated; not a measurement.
{"formula": "BaAcAlS4", "space_group": "P2_1/m", "property": "electric field gradients and quadrupole couplings", "method": {"name": "r²SCAN+rVV10", "program": "dft", "known_error": "In our tests on 74 crystals, 83 quadrupole couplings of various elements lay typically 10% from the measured ones, and within 25% four times in five, though small ones can be far off."}, "notes": ["The gradients are for atoms at rest. Vzz is the tensor's principal value of largest size. A coupling is the size of eQVzz/h, for the isotope's tabulated quadrupole moment Q (Stone, IAEA, INDC(NDS)-0833, 2021). A site's number counts its element's sites in the structure's order.", "We haven't compared a gradient at Ac with measurement, so the known error doesn't cover it.", "The values leave out spin–orbit coupling.", "The remaining notes are on the crystal's structure and ground state.", "The gap in r²SCAN+rVV10 is typically 20 to 30% too narrow, by our tests."], "caution": "Some of these results are doubtful; see the notes after them.", "structure": {"cell": {"a": 6.742, "b": 6.711, "c": 8.625, "beta": 108.18}, "sites": [["Ba", "2e", 0.2255, 0.25, 0.4302], ["Al", "2e", 0.7184, 0.25, 0.8029], ["Ac", "2e", 0.275, 0.25, 0.948], ["S", "2e", 0.9005, 0.25, 0.0699], ["S", "2e", 0.9161, 0.25, 0.6387], ["S", "4f", 0.5037, 0.0054, 0.246]], "relaxed_in": "r²SCAN+rVV10", "starting_structure": "a calculated one from the Alexandria database"}, "values": {"sites": {"Ba": {"Vzz_1e21_V_per_m2": -4.58, "asymmetry": 0.51, "isotope": "137Ba", "quadrupole_coupling_size_MHz": 26.1, "highest_NQR_line_MHz": 13.6}, "Al": {"Vzz_1e21_V_per_m2": -0.62, "asymmetry": 0.31, "Vzz_axis": "at 31° to its shortest bond (to S)", "isotope": "27Al", "quadrupole_coupling_size_MHz": 2.18, "highest_NQR_line_MHz": 0.643}, "Ac": {"Vzz_1e21_V_per_m2": -20.3, "asymmetry": 0.83}, "S1": {"Vzz_1e21_V_per_m2": 3.53, "asymmetry": 0.37, "isotope": "33S", "quadrupole_coupling_size_MHz": 5.92, "highest_NQR_line_MHz": 3.03}, "S2": {"Vzz_1e21_V_per_m2": 4.51, "asymmetry": 0.42, "isotope": "33S", "quadrupole_coupling_size_MHz": 7.56, "highest_NQR_line_MHz": 3.89}, "S3": {"Vzz_1e21_V_per_m2": 2.48, "asymmetry": 0.69, "isotope": "33S", "quadrupole_coupling_size_MHz": 4.15, "highest_NQR_line_MHz": 2.24}}}, "ground_state": {"method": "r²SCAN+rVV10", "program": "dft", "energy_above_hull_meV_per_atom": 0, "magnetic_order": "none"}, "notes_on_the_results": {"notes": ["By Löwdin's projections, Al's p orbital along the axis of Vzz holds 0.59 electrons, and the two across it 0.57 each on average. These counts move charge from anions to cations, so they compare only between sites with like neighbours, and to about 0.03 electron. In our tests an imbalance of under 0.2 electron followed the gradient poorly.", "Where the asymmetry is near 1, Vzz's sign and axis say little."]}, "run_times": {"this_property": ["r²SCAN+rVV10 single point with electric field gradients (14 atoms, 96 k-points): 17 s on 16 vCPUs (Intel Xeon).", "r²SCAN+rVV10 single point (14 atoms, 96 k-points): 19 s on 16 vCPUs (Intel Xeon).", "Together these used 9.6 vCPU-minutes."]}}